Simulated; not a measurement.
{"formula": "Y2Ni3RuGe4", "space_group": "P-4m2", "property": "electric field gradients and quadrupole couplings", "method": {"name": "r²SCAN", "program": "our DFT code", "known_error": "In our tests on 74 crystals, 83 quadrupole couplings of various elements lay typically 10% from the measured ones, and within 25% four times in five, though small ones can be far off."}, "notes": ["The gradients are for atoms at rest. Vzz is the tensor's principal value of largest size. A coupling is the size of eQVzz/h, for the isotope's tabulated quadrupole moment Q (Stone, IAEA, INDC(NDS)-0833, 2021). A site's number counts its element's sites in the structure's order."], "caution": "Some of these results are doubtful; see the notes after them.", "values": {"sites": {"Y": {"Vzz_1e21_V_per_m2": -1.16, "asymmetry": 0.89}, "Ni1": {"Vzz_1e21_V_per_m2": -0.84, "asymmetry": 0.0, "isotope": "61Ni", "quadrupole_coupling_size_MHz": 3.3, "highest_NQR_line_MHz": 1.65}, "Ni2": {"Vzz_1e21_V_per_m2": -1.36, "asymmetry": 0.24, "isotope": "61Ni", "quadrupole_coupling_size_MHz": 5.34, "highest_NQR_line_MHz": 2.7}, "Ru": {"Vzz_1e21_V_per_m2": -2.06, "asymmetry": 0.0, "isotope": "101Ru", "quadrupole_coupling_size_MHz": 22.9, "highest_NQR_line_MHz": 6.88}, "Ge1": {"Vzz_1e21_V_per_m2": -9.57, "asymmetry": 0.0, "Vzz_axis": "along c", "isotope": "73Ge", "quadrupole_coupling_size_MHz": 45.3, "highest_NQR_line_MHz": 7.56}, "Ge2": {"Vzz_1e21_V_per_m2": -9.03, "asymmetry": 0.0, "Vzz_axis": "along c", "isotope": "73Ge", "quadrupole_coupling_size_MHz": 42.8, "highest_NQR_line_MHz": 7.14}, "Ge3": {"Vzz_1e21_V_per_m2": 4.89, "asymmetry": 0.01, "Vzz_axis": "at right angles to c", "isotope": "73Ge", "quadrupole_coupling_size_MHz": 23.2, "highest_NQR_line_MHz": 3.86}}}, "structure": {"cell": {"a": 4.046, "c": 9.831}, "sites": [["Y", "2g", 0, 0.5, 0.258], ["Ni", "1a", 0, 0, 0], ["Ni", "2g", 0, 0.5, 0.6249], ["Ru", "1b", 0.5, 0.5, 0], ["Ge", "1c", 0.5, 0.5, 0.5], ["Ge", "1d", 0, 0, 0.5], ["Ge", "2g", 0, 0.5, 0.8634]], "relaxed_in": "r²SCAN", "starting_structure": "a calculated one from the Alexandria database"}, "ground_state": {"method": "r²SCAN", "program": "our DFT code", "energy_above_hull_meV_per_atom": 0, "magnetic_order": "none"}, "notes_on_the_results": {"notes": ["By Löwdin's projections, Ge1's p orbital along the axis of Vzz holds 1.18 electrons, and the two across it 0.94 each on average; Ge2's p orbital along the axis of Vzz holds 1.17 electrons, and the two across it 0.94 each on average; Ge3's p orbital along the axis of Vzz holds 1.05 electrons, and the two across it 1.05 each on average. These counts move charge from anions to cations, so they compare only between sites with like neighbours, and to about 0.03 electron. In our tests such counts followed large changes of a gradient, but not always those of about 10%.", "The gradient at Ni1 and Ni2 is less sure than the known error says. In our repeats of gradients over 0.3 × 10²¹ V/m² that passed our other checks, our DFT code's and VASP's sizes differed by over a quarter at 17 of 48 sites of Ni and 12 of 44 of Ir, against 4% of all others.", "At Y, Ni1, Ni2 and Ru, a coarser mesh of k-points may change the gradient by up to a quarter, or by 0.04 × 10²¹ V/m² where it is small.", "Where the asymmetry is near 1, Vzz's sign and axis say little."]}, "run_times": {"this_property": ["Our DFT code, r²SCAN single point with electric field gradients (10 atoms, 2,352 k-points): 35 s on 16 vCPUs (AMD EPYC).", "Our DFT code, r²SCAN single point with electric field gradients (10 atoms, 1,152 k-points): 77 s on 4 vCPUs (AMD EPYC).", "Our DFT code, r²SCAN single point (10 atoms, 576 k-points): 57 s on 4 vCPUs (AMD EPYC).", "Together these used 18 vCPU-minutes."]}}